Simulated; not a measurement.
{"property": "binding of a point defect to a dislocation", "host": "BN", "host_structure": "zinc-blende", "dislocation": "perfect screw dislocation", "burgers_vector": "1/2⟨110⟩, 2.55 Å long", "line": "⟨110⟩", "form": "another bonding, which relaxed from the start 'shuffle set, in the middle of a six-membered ring' (rings as seen along the line)", "defect": "H in place of N", "series": ["Substitutes for N, and its vacancy, at the perfect screw dislocation (glide set) in c-BN, by defect", "H in place of N at the dislocations of c-BN, by dislocation"], "definition": "The defect's energy in the perfect crystal less that at its best place found at the core, each over the same cell without it, so that a positive value means attraction. The defect is defined by the atoms added and removed, and may take any shape. The main value has the Fermi level at the middle of each method's own gap, and on each side the charge that HSE06 makes stable there, among those found. The cores' own bands keep their filling.", "cell": "A periodic cell of 576 atoms, 10.2 Å long along the line, has two straight dislocations of opposite sign. Each lies 13 Å from the nearest other, and the cell was strained to cancel its mean stress, except along the line. They were begun undissociated, and the cell is too small for widely split partials. One dislocation takes the defect.", "method": "Plane-wave PAW DFT in our DFT code, at 0 K, with no vibrations or spin–orbit coupling. Every run has a cutoff of 330 eV (the middle of its fade, and below the program's default for many elements) and Gaussian smearing of 0.01 eV. r²SCAN relaxed the structures, at its own lattice. The values in HSE06 and a dielectric-dependent r²SCAN hybrid (22.4% exact exchange, which is 1/ε∞ in r²SCAN) are single points on those. Each supercell's energy follows our DFT code's search for lower electronic states, magnetic ones included. The reference is a perfect supercell of 576 atoms with the same length along the line. Forces are under 0.02 eV/Å, at the k-point (¼, ¼, ¼). Charged cells have Kumagai and Oba's correction, with r²SCAN's static permittivity (a mean of 6.9), and the two cells are aligned by the potential at the atoms farthest from the cores. A charge counts only where our own test finds its carriers bound to the defect, and not spread through the cell or along a core. A carrier that only a hybrid's own relaxation would trap is missed.", "search": "At the core the learned potential PET-MAD made 53 relaxations, from unlike sites and from random leaps. At each charge of the main search another learned potential relaxed 30 starts. DFT relaxed 25 structures: the lowest of those and some sites picked for their strain or bonding, and at other charges its own lowest and some with a bond opened, and some in which the guest had changed places with a neighbour, on selected bonds only. The perfect crystal was searched likewise, with 21 in DFT, some from such a change of places.", "known_errors": "This kind of calculation missed its small check against measurements. In Si, r²SCAN binds neutral O 44% and neutral B 90% more strongly than measured, and neutral Au 53% more weakly, though measurements average over sites. A weaker check of sites, mostly against images of nitride alloys, passed with 9 of 10: in eight cases in GaN, AlN and diamond (four from one experiment) r²SCAN puts the solute on the observed side of the core, as its size alone would, and in GaN it picks the dislocation that gathers more Al, but not the one that gathers more Mg. Binding energies in other hosts, and the charge levels, are unchecked. In 15 repeats, a cell with 1.8 times the atoms changed r²SCAN's binding by 0.025 eV (3%) on average, and by up to 0.08 eV (20%) for a charged dopant in GaAs. In 5, a longer line changed it by 0.016 eV (1%) on average. In 29 random cases, two searches from different seeds, one twice as wide and neither with exchanges of atoms, gave main values within 0.05 eV in 25. For a vacancy and an interstitial in SiC they differed by 0.6 and 0.7 eV (19 and 66%). In 6 cases the energy at some charge differed by over 0.1 eV, so the other charges and the levels are less sure. On 67 bindings in 14 semiconductors, r²SCAN in VASP differed by 0.024 eV (2%) on average, and at most by 0.18 eV (43%), for Cu in InP. That leaves out five in which VASP ended in another spin state, and those in which it gave no value. In 58 tests of r²SCAN, PBEsol and RPBE on small cells, these settings gave forces within 0.5% of those at 600 eV with the default cores.", "doubts": ["Some of these results are doubtful; see the notes after them."], "charge": {"at_the_core": 0, "in_the_perfect_crystal": 2}, "binding_energy_eV": {"r²SCAN": 3.51, "HSE06": 3.16, "dielectric-dependent r²SCAN hybrid": 3.37}, "agreement": "All find attraction. They span 0.35 eV, or 10% of their mean size.", "second_code": {"about": "r²SCAN single points on the same structures and k-points, in VASP at 520 eV with its own PAW files and from the same starting moments, with the charge +2 on both sides.", "binding_eV": {"VASP": 2.45, "our DFT code": 2.45}}, "by_charge": {"+2": {"r²SCAN at the core": "1 B at 1.21 Å, 0.0 μB", "r²SCAN in the perfect crystal": "1 B at 1.44 Å, 0.0 μB", "binding_eV": {"r²SCAN": 2.45, "HSE06": 2.49}}, "+1": {"r²SCAN at the core": "2 B at 1.30–1.58 Å, 1.0 μB", "r²SCAN in the perfect crystal": "1 B at 1.22 Å, 1.0 μB", "binding_eV": {"r²SCAN": 3.07, "HSE06": 3.14}}, "0": {"r²SCAN at the core": "2 B at 1.39–1.44 Å, 0.0 μB", "r²SCAN in the perfect crystal": "1 B at 1.11 Å, 0.0 μB", "binding_eV": {"r²SCAN": 3.94, "HSE06": 3.92}}, "−1": {"r²SCAN at the core": "2 B at 1.39–1.46 Å, 1.0 μB, but not stable while the clean core is neutral, so the core itself may hold these carriers", "r²SCAN in the perfect crystal": "1 N at 1.03 Å, 1.0 μB"}, "−2": {"r²SCAN at the core": "1 B at 1.18 Å, 0.0 μB, but not stable while the clean core is neutral, so the core itself may hold these carriers", "r²SCAN in the perfect crystal": "1 N at 1.04 Å, 0.0 μB"}}, "charge_levels": {"about": "Transitions between the charges that count, in eV above the perfect crystal's valence edge, so with no shallow, hydrogen-like ones. HSE06 has only the charges that r²SCAN makes stable, or nearly so, in or near its gap, at the core or in the crystal. The core's are given only within the window in which the clean core stays neutral, as judged by the clean array's bands and by opening or forming a bond to trap two carriers, with like trials of one.", "r²SCAN": {"crystal's_gap": 5.0, "in_the_perfect_crystal": {"+2/+1": 2.52, "+1/0": 2.91, "0/−2": 3.31}, "window": [1.66, 3.68], "at_the_core": {"+2/+1": 1.89, "+1/0": 2.04}, "binding_eV_with_the_Fermi_level_at_the_window's_ends": [2.45, 3.2]}, "HSE06": {"crystal's_gap": 5.79, "in_the_perfect_crystal": {"+2/+1": 3.14, "+1/0": 3.4, "0/−2": 3.96}, "window": [1.71, 4.51], "at_the_core": {"+2/+1": 2.5, "+1/0": 2.62}, "binding_eV_with_the_Fermi_level_at_the_window's_ends": [2.49, 2.82]}}, "by_place": {"about": "r²SCAN's binding at each unlike place that it relaxed, with the charge 0 there and in the perfect crystal. Where the guest has left its site, x and y are its own, and the volume is that site's.", "columns": ["x from the core's middle (Å)", "y", "the clean site's volume (% over the crystal's)", "nearest atoms", "binding (eV)"], "rows": [[1.8, 1.5, 4.9, "2 B at 1.39–1.44 Å", 3.94], [0.6, -0.1, 11.2, "2 B at 1.39–1.45 Å", 3.89], [3.0, -0.3, -1.1, "1 B at 1.28 Å", 3.29], [1.2, 2.0, 4.9, "1 B at 1.14 Å", 3.0], [-6.6, -6.3, 0.4, "1 B at 1.11 Å", 0.0, "between the dislocations"]]}, "structures_in_r²SCAN": {"about": "Of the main states. Atoms are given in Å from the guest, with z along the line, and at the core y normal to {111}. The crystal's nearest neighbours are 1.56 Å apart. A Löwdin charge depends on its basis, and suits only a comparison of the two places.", "clean_core": {"period_ang": 2.55, "in_5.11_ang_of_line": {"rings_of_3_4_5_or_7_atoms": {}, "atoms_without_their_four_usual_neighbours": {"B bonded to 3 N": 2, "N bonded to 3 B": 2}}, "shortest_and_longest_bonds_ang": {"B–N": [1.35, 1.72]}, "least_and_greatest_bond_angle_deg": [99, 122]}, "at_the_core": {"ang_from_the_core's_middle": 2.4, "clean_site's_Voronoi_volume_percent_over_the_crystal's": 4.9, "clean_site's_neighbours": {"B": 4}, "electron's_potential_energy_at_the_clean_site_over_the_far_atoms'_eV": 0.21, "nearest_atoms": "2 B at 1.39–1.44 Å", "ang_off_its_site": 0.67, "host_atoms_that_moved_over_0.3_bonds": 2, "Lowdin_charge_e": 0.02, "moment_added_to_the_cell_muB": 0.0, "atoms": ["H 0.00 0.00 0.00", "B -0.98 0.92 0.32", "B 0.10 -1.44 0.00", "B 1.79 0.89 0.42", "N 0.14 0.19 -2.27", "N -1.29 -1.88 -0.11", "N 0.87 -1.80 1.29", "N -2.36 0.36 0.02", "N 0.88 -1.86 -1.22", "B -0.89 0.96 2.04", "N 2.26 0.28 -0.90", "N -0.81 2.38 -0.30", "B -2.38 -1.13 0.15", "B 1.49 0.79 -2.15", "N 0.15 0.22 2.74"]}, "in_the_perfect_crystal": {"nearest_atoms": "1 B at 1.44 Å", "ang_off_its_site": 0.24, "host_atoms_that_moved_over_0.3_bonds": 0, "Lowdin_charge_e": -0.03, "moment_added_to_the_cell_muB": 0.0, "charge_correction_eV": 0.64, "atoms": ["H 0.00 0.00 0.00", "B -0.68 0.48 1.17", "B -0.76 0.53 -1.68", "B 1.84 0.54 -0.18", "B 0.11 -1.91 -0.18", "N -0.62 1.99 1.08", "N -2.09 -0.08 1.08", "N 0.11 -0.08 2.35", "N -0.62 1.99 -1.46", "N -2.08 -0.08 -1.46", "N 1.59 1.99 -0.19", "N -1.35 -2.16 -0.19", "N 2.31 -0.08 1.08", "N 0.84 -2.16 1.08", "N 0.11 -0.08 -2.72", "N 2.30 -0.08 -1.45", "N 0.84 -2.15 -1.45"]}}, "notes_on_the_results": {"doubts": ["Atoms over two bonds from the defect moved by up to 0.4 Å, so the core has shifted or been rebuilt, and the value holds for one defect in each 10 Å of line."]}, "run_times": ["r²SCAN relaxation of the host alone in the dipole's cell, with a search for lower electronic states, in our DFT code (576 atoms): 15 s on one H100.", "a search of a defect's sites and shapes, with the learned potential PET-MAD, 2 runs (576 atoms): 703 to 717 s each on 16 vCPUs (AMD EPYC 9755).", "r²SCAN relaxation of the defect in the dipole's cell, with a search for lower electronic states, in our DFT code, 25 runs (576 atoms): 15 to 62 s each on one H100.", "relaxations with a learned potential, and not DFT, 10 runs (576 atoms): 9 to 20 s each on one shared H100.", "r²SCAN relaxation of the host after the guest has left, in the dipole's cell, with a search for lower electronic states, in our DFT code, 7 runs (576 atoms): 16 to 26 s each on one H100.", "HSE06 single point of the defect in the dipole's cell, with a search for lower electronic states, in our DFT code, 5 runs (576 atoms): 24 to 29 s each on one H100.", "HSE06 single point of the host alone in the dipole's cell, with a search for lower electronic states, in our DFT code (576 atoms): 22 s on one H100.", "r²SCAN relaxation of carriers that the clean core traps, in the dipole's cell, with a search for lower electronic states, in our DFT code, 8 runs (576 atoms): 23 to 86 s each on one H100.", "HSE06 single point of carriers that the clean core traps, in the dipole's cell, with a search for lower electronic states, in our DFT code (576 atoms): 24 s on one H100.", "dielectric-dependent r²SCAN hybrid single point of the defect in the dipole's cell, with a search for lower electronic states, in our DFT code (576 atoms): 29 s on one H100.", "dielectric-dependent r²SCAN hybrid single point of the host alone in the dipole's cell, with a search for lower electronic states, in our DFT code (576 atoms): 36 s on one H100.", "r²SCAN relaxation of the host alone in the perfect supercell, with a search for lower electronic states, in our DFT code (576 atoms): 13 s on one H100.", "r²SCAN relaxation of the defect in the perfect supercell, with a search for lower electronic states, in our DFT code, 21 runs (576 atoms): 15 to 47 s each on one H100.", "HSE06 single point of the defect in the perfect supercell, with a search for lower electronic states, in our DFT code, 4 runs (576 atoms): 24 to 29 s each on one H100.", "HSE06 single point of the host alone in the perfect supercell, with a search for lower electronic states, in our DFT code (576 atoms): 31 s on one H100.", "dielectric-dependent r²SCAN hybrid single point of the defect in the perfect supercell, with a search for lower electronic states, in our DFT code (576 atoms): 29 s on one H100.", "dielectric-dependent r²SCAN hybrid single point of the host alone in the perfect supercell, with a search for lower electronic states, in our DFT code (576 atoms): 41 s on one H100."]}